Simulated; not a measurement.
{"formula": "V4Cr3Fe", "space_group": "P4/mmm", "property": "Bader charges", "method": {"name": "r²SCAN, with Bader's analysis of the density", "program": "our DFT code", "known_error": "In our tests on over 100 crystals, our DFT code's and VASP's mean charges of an element differed by 0.01 e in the median, and by about 0.3 e at most, in perchlorates, where our DFT code's match a calculation with all the electrons."}, "notes": ["Sites are numbered by element in the order of the structure's list, and are given only where an element's atoms differ by 0.05 e or more.", "A Bader charge is not an oxidation state: in a salt it's usually smaller, and in an alloy it also counts how the atoms share the space.", "Our own script averages the atoms' charges, and gives any maximum of the density on a bond between two like atoms of a non-metal or metalloid to those atoms.", "Electrons between the atoms, as in an electride, count as an atom's unless the density has a maximum there.", "The remaining notes are on the crystal's structure and ground state.", "r²SCAN puts the magnetic metals Cr, Fe and Co too low in energy beside many of their compounds, so one that has been made can seem unstable, most of all where that element is among its competing phases.", "r²SCAN can give a metal moments that are too large, or that the real one lacks, and can choose the wrong order."], "structure": {"cell": {"a": 4.147, "c": 5.864}, "sites": [["V", "4i", 0, 0.5, 0.2496], ["Cr", "1a", 0, 0, 0], ["Cr", "1b", 0, 0, 0.5], ["Cr", "1c", 0.5, 0.5, 0], ["Fe", "1d", 0.5, 0.5, 0.5]], "relaxed_in": "r²SCAN", "starting_structure": "a calculated one from the Alexandria database"}, "values": {"mean_charges_e": {"V": 0.55, "Cr": -0.39, "Fe": -1.04}, "charges_of_unlike_sites_e": {"Cr1": -0.41, "Cr2": -0.32, "Cr3": -0.43}, "mean_basin_volumes_Å3": {"V": 11.2, "Cr": 13.6, "Fe": 15.3}}, "ground_state": {"method": "r²SCAN", "program": "our DFT code", "energy_above_hull_meV_per_atom": 4, "magnetic_order": "ferrimagnetic"}, "run_times": {"this_property": ["Our DFT code, r²SCAN single point with Bader charges (8 atoms, 864 k-points, spin-polarised): 88 s on 4 vCPUs (AMD EPYC)."]}}